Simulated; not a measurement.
{"formula": "Ag2GeS3", "space_group": "Cmc2_1", "property": "an insulator's gap by GW with its levels iterated, and r²SCAN's screening held", "method": {"name": "evGW₀, starting from the crystal as relaxed in r²SCAN", "program": "VASP 6.6.1; our DFT code", "as_run": ["evGW₀, by VASP on top of our DFT code's G₀W₀, on the structure that r²SCAN relaxed in our DFT code, without spin–orbit coupling or phonons. The levels in G are iterated, while the orbitals and the screening stay r²SCAN's."], "by_quantity": ["band gap, least direct gap: evGW₀"], "in_general": "The quasiparticle levels are put back into the Green's function until they reproduce themselves, while the orbitals and the screening stay r²SCAN's. That suits s and p semiconductors, and fails where r²SCAN's bands are poor. Spin–orbit coupling and phonons are left out. On nine simple solids it missed measured gaps, with phonons' effect removed, by 0.1 eV on average and 0.4 at worst. Those tests extrapolated the basis, where this calculation takes our DFT code's correction for it, and their errors needn't hold where compact d or f levels form a band edge. Our DFT code calculates the first step and VASP the further cycles. Our own scripts extrapolate the first step in k-points, apply our DFT code's correction for the incomplete basis, add the cycles' change, and interpolate onto denser bands."}, "notes": ["evGW₀, by VASP on top of our DFT code's G₀W₀, on the structure that r²SCAN relaxed in our DFT code, without spin–orbit coupling or phonons. The levels in G are iterated, while the orbitals and the screening stay r²SCAN's."], "caution": "Some of these results are doubtful; see the notes after them.", "structure": {"cell": {"a": 11.814, "b": 7.04, "c": 6.451}, "sites": [["Ag", "8b", 0.1549, 0.1475, 0], ["Ge", "4a", 0, 0.3407, 0.4713], ["S", "4a", 0, 0.3592, 0.8348], ["S", "8b", 0.1565, 0.1956, 0.3889]], "relaxed_in": "r²SCAN", "starting_structure": "a calculated one from the Materials Project"}, "values": {"band_gap_by_evGW₀_in_eV": 2.07, "least_direct_gap_by_evGW₀_in_eV": 2.17}, "notes_on_the_results": {"notes": ["Band gap by evGW₀: 2.07 eV, indirect, from the zone-boundary point k = (1, 0, 0) to Γ. The least direct gap is 2.17 eV, at Γ. Here k is in the reciprocal axes of the conventional cell.", "Between the two edge states r²SCAN gives a gap of 0.96 eV, one step of GW from it gives 1.89 and evGW₀ gives 2.07.", "One step keeps only the share Z of the correction, 0.75 at the top and 0.78 at the bottom.", "Convergence: the first step is our DFT code's, extrapolated in its k-mesh, and with that program's own correction for its incomplete basis, which VASP's cycles lack. What the cycles add to it is VASP's, on 8 k-points with the screening cut off at 100 eV. The numerical error is about ±0.27 eV, its largest part from the first step. That error's share from the basis isn't measured for this crystal, but is taken as 40% of G₀W₀'s correction for it, and at least 0.25 eV, with more for the cycles.", "The compact d levels of Ag converge very slowly with the basis in GW, so where they form a band edge, the gap rests on our DFT code's correction for that basis, and may be off by a few tenths of an eV."], "on_the_method": {"caveats": ["The compact d levels of Ag converge very slowly with the basis in GW, so where they form a band edge, the gap rests on our DFT code's correction for that basis, and may be off by a few tenths of an eV.", "The numerical error is about ±0.27 eV, its largest part from the first step. That error's share from the basis isn't measured for this crystal, but is taken as 40% of G₀W₀'s correction for it, and at least 0.25 eV, with more for the cycles."], "uncertainty_of_the_calculation": {"band gap": "0.27 eV"}}}, "run_times": {"this_calculation": ["Our DFT code, G₀W₀@r²SCAN quasiparticle energies with their ground state (12 atoms, 3×3×3 k-mesh, 679 bands, 100 eV screening cutoff): 26 s on 16 vCPUs (AMD EPYC).", "Our DFT code, G₀W₀@r²SCAN quasiparticle energies with their ground state (12 atoms, 64 k-points, 679 bands, 100 eV screening cutoff): 67 s on 60 vCPUs (Intel Xeon).", "Our DFT code, G₀W₀@r²SCAN quasiparticle energies without the basis correction, with their ground state (12 atoms, 64 k-points, 679 bands, 100 eV screening cutoff): 3.4 min on 16 vCPUs (Intel Xeon).", "Our DFT code, G₀W₀@r²SCAN quasiparticle energies with the basis correction, with their ground state (12 atoms, 64 k-points, 415 bands, 100 eV screening cutoff): 2.3 min on 16 vCPUs (Intel Xeon).", "Our DFT code, r²SCAN single point with band energies (12 atoms, 96 k-points, bands at 18 k-points): 20 s on 4 vCPUs (AMD EPYC)."]}}